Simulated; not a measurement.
{"formula": "Mg3Sb2", "space_group": "Fdd2", "property": "band gap", "method": {"name": "HSE06, without phonons or spin–orbit coupling, but for the values that name the coupling", "program": "dft", "known_error": "In our tests on 27 semiconductors to which it gave under 1 eV, HSE06 missed the measured gap by 0.2 eV on average."}, "notes": ["HSE06's band edges were sought on its k-mesh, at points where the ground state's bands lie at or near their edges, and where its own levels pointed to a narrower gap. So a place that symmetry doesn't fix is usually taken from those bands, and is only rough.", "The change that spin–orbit coupling makes to the gap is from HSE06 made self-consistent with it.", "In our tests on 16 gaps under 4 eV, HSE06 with the coupling was 0.2 eV narrower than measured on average, and it can be 1 eV narrower in an ionic crystal.", "Coordinates of k are in the reciprocal axes of the conventional cell."], "caution": "The crystal's structure or ground state is in some doubt; see the notes after the results.", "structure": {"cell": {"a": 14.847, "b": 16.352, "c": 4.704}, "sites": [["Mg", "8a", 0, 0, 0], ["Mg", "16b", 0.0126, 0.1795, 0.4302], ["Sb", "16b", 0.0937, 0.3383, 0.4319]], "relaxed_in": "r²SCAN+rVV10", "starting_structure": "a calculated one from the Alexandria database"}, "values": {"band_gap_eV": 0.66, "gap_type": "indirect", "valence_top_at": "Γ", "conduction_bottom_at": "near k = (0, 0, 0.55)", "least_direct_gap_eV": 1.08, "least_direct_gap_at": "Γ", "band_gap_with_spin_orbit_eV": 0.58, "least_direct_gap_with_spin_orbit_eV": 1.0}, "measured": ["Measured on Mg3Sb2 (hexagonal, P-3m1): band gap 0.82 eV.", "Measured on Mg3Sb2 (α, P-3m1): band gap 0.82 eV (298 K).", "Measured on Mg3Sb2 (P-3m1): band gap 0.82 eV (0 K)."], "ground_state": {"method": "r²SCAN+rVV10", "program": "dft", "energy_above_hull_meV_per_atom": 106, "band_gap_eV": 0.48, "band_gap_with_spin_orbit_eV": 0.41, "magnetic_order": "none"}, "notes_on_the_results": {"notes": ["The remaining notes are on the crystal's structure and ground state.", "The crystal lies 106 meV per atom above another structure of this formula, one from the Materials Project in space group Ia-3.", "Another structure of this formula, a measured one (COD 1539534) in space group P-3m1, lies 99 meV per atom below the crystal."]}, "run_times": {"this_property": ["HSE06 single point with band energies, 2 runs (10 atoms): 16 s (24 k-points, bands at 1 k-point) and 50 s (81 k-points, bands at 2 k-points) on 16 vCPUs (Intel Xeon).", "HSE06+SOC single point with band energies (10 atoms, 24 k-points, bands at 1 k-point): 88 s on 16 vCPUs (Intel Xeon).", "Together these used 41 vCPU-minutes."]}}